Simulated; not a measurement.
{"formula": "ZrNiZn2", "space_group": "Cmcm", "property": "electric field gradients and quadrupole couplings", "method": {"name": "r²SCAN", "program": "our DFT code", "known_error": "In our tests on 74 crystals, 83 quadrupole couplings of various elements lay typically 10% from the measured ones, and within 25% four times in five, though small ones can be far off."}, "notes": ["The gradients are for atoms at rest. Vzz is the tensor's principal value of largest size. A coupling is the size of eQVzz/h, for the isotope's tabulated quadrupole moment Q (Stone, IAEA, INDC(NDS)-0833, 2021).", "The gradient at Ni is less sure than the known error says. In our repeats of gradients over 0.3 × 10²¹ V/m² that passed our other checks, our DFT code's and VASP's sizes differed by over a quarter at 17 of 48 sites of Ni and 12 of 44 of Ir, against 4% of all others."], "caution": "Some of these results are doubtful; see the notes after them.", "structure": {"cell": {"a": 4.006, "b": 8.93, "c": 6.722}, "sites": [["Zr", "4c", 0, 0.0715, 0.25], ["Ni", "4c", 0, 0.7831, 0.25], ["Zn", "8f", 0, 0.3624, 0.0548]], "relaxed_in": "r²SCAN", "starting_structure": "a calculated one from the Alexandria database"}, "values": {"sites": {"Zr": {"Vzz_1e21_V_per_m2": 4.33, "asymmetry": 0.06, "isotope": "91Zr", "quadrupole_coupling_size_MHz": 18.4, "highest_NQR_line_MHz": 5.52}, "Ni": {"Vzz_1e21_V_per_m2": 4.23, "asymmetry": 0.3, "isotope": "61Ni", "quadrupole_coupling_size_MHz": 16.6, "highest_NQR_line_MHz": 8.41}, "Zn": {"Vzz_1e21_V_per_m2": 3.01, "asymmetry": 0.76, "Vzz_axis": "at 51° to its shortest bond (to Ni)", "isotope": "67Zn", "quadrupole_coupling_size_MHz": 8.89, "highest_NQR_line_MHz": 2.45}}}, "ground_state": {"method": "r²SCAN", "program": "our DFT code", "energy_above_hull_meV_per_atom": 23, "magnetic_order": "none"}, "notes_on_the_results": {"notes": ["At Zr and Ni, a coarser mesh of k-points may change the gradient by up to a quarter, or by 0.04 × 10²¹ V/m² where it is small."]}, "run_times": {"this_property": ["Our DFT code, r²SCAN single point with electric field gradients, 2 runs (8 atoms): 16 s (1,470 k-points) and 26 s (3,240 k-points) on 16 vCPUs (AMD EPYC)."]}}